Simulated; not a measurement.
{"formula": "MnFe2(PO4)3", "space_group": "C2/c", "property": "band gap", "method": {"name": "HSE06, without phonons or spin–orbit coupling", "program": "dft", "known_error": "In our tests on 44 magnetic insulators of 3d metals, HSE06 missed the measured gap, mostly an edge of absorption, by 0.7 eV on average, and was usually too wide."}, "notes": ["Coordinates of k are in the reciprocal axes of the conventional cell.", "The remaining notes are on the crystal's structure and ground state.", "r²SCAN+U can choose the wrong magnetic order, or give one to a crystal that really has none.", "With a U, an order of the d orbitals can distort a crystal far more than it really does."], "caution": "The crystal's structure or ground state is in some doubt; see the notes after the results.", "values": {"band_gap_eV": 2.25, "gap_type": "direct", "valence_top_at": "zone-boundary point k = (0.5, 0.5, −0.5)", "conduction_bottom_at": "zone-boundary point k = (0.5, 0.5, −0.5)", "least_direct_gap_eV": 2.25, "sizes_of_the_largest_moments_within_atomic_spheres_μB": {"Fe": 4.01, "Mn": 3.48, "O": 0.1}}, "structure": {"cell": {"a": 14.056, "b": 8.585, "c": 8.668, "beta": 124.9}, "sites": [["Mn", "4c", 0.25, 0.25, 0], ["Fe", "8f", 0.1108, 0.2483, 0.1615], ["P", "4e", 0, 0.5459, 0.25], ["P", "8f", 0.1525, 0.092, 0.5342], ["O", "8f", 0.0287, 0.1318, 0.4609], ["O", "8f", 0.0568, 0.4477, 0.1793], ["O", "8f", 0.0965, 0.3467, 0.9091], ["O", "8f", 0.1762, 0.0892, 0.0602], ["O", "8f", 0.1809, 0.1375, 0.3961], ["O", "8f", 0.2299, 0.1651, 0.7311]], "relaxed_in": "r²SCAN+U (U = 1.7 eV on Mn and 2.5 eV on Fe)", "starting_structure": "a calculated one from the Alexandria database"}, "ground_state": {"method": "r²SCAN+U", "program": "dft", "energy_above_hull_meV_per_atom": 50, "band_gap_eV": 0.91, "magnetic_order": "ferrimagnetic", "kind_of_order_is_decided_in_this_method": false}, "notes_on_the_results": {"notes": ["Both edges belong to the majority spin.", "The remaining notes are on the crystal's structure and ground state.", "The crystal's relaxation began in space group R-3c with 36 atoms in the primitive cell, and didn't keep that symmetry.", "The magnetic order is undecided, since the states that were compared may fill their orbitals differently.", "Against the structure on which the magnetic orders were first compared, the lowest one's relaxation strains the crystal by up to 4.6% and shifts atoms by up to 0.35 Å."]}, "run_times": {"this_property": ["HSE06 single point with band energies (36 atoms, 3×3×3 k-mesh, bands at 9 k-points, spin-polarised): 1.8 min on 32 vCPUs (AMD EPYC)."]}}